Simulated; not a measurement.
{"reaction": "Sn(NMe2)(OH)3 → Sn(OH)3 + NMe2", "what": "Loss of NMe2 from (dimethylamido)trihydroxotin as a radical, in the gas", "ligands": {"NMe2": "dimethylamido", "OH": "hydroxo"}, "about": "Each species is calculated as one uncharged molecule in vacuum, in its lowest form found, whatever its form in a real solid, liquid or vapour. Molecules are chosen to fill series, and some have never been made.", "series": ["Loss of NMe2 from M(NMe2)(OH)3 as a radical, in the gas", "Loss of X from Sn(OH)3X as a radical, in the gas", "Loss of NMe2 from Sn(NMe2)Z3 as a radical, in the gas", "Loss of NMe2 from Sn(NMe2)ₙ(OH)₄₋ₙ as a radical, in the gas"], "method": {"program": "The DFT code, in Gaussian basis sets, with all electrons and scalar relativity (X2C).", "structures": "Shapes, conformers and spins were searched with the learned potential OrbMol-v2. The lowest few of each spin were then relaxed in PBE0-D3(BJ), which also gave the harmonic vibrations. That used x2c-TZVPPall on C and H, and the energies' basis on other atoms.", "energies": "Single points on those structures, each with a search for lower electronic states, in x2c-TZVPPall (quadruple zeta from K on) with added diffuse functions, and with no counterpoise correction. Open shells are unrestricted, and so is a singlet where that lowers it. Each species has the spin that is lowest in ωB97M-V, which is the main method. ωB97M(2) is a double hybrid.", "CCSD(T)": "On restricted Hartree–Fock orbitals, in x2c-TZVPPall, plus MP2's change on going to x2c-QZVPPall with added diffuse functions. Hf to Hg instead have cc-pwCVTZ-PP and cc-pwCVQZ-PP, with core potentials. The valence is correlated, with any shells just under it, and the rest is frozen. It isn't extrapolated to a complete basis.", "thermal_terms": "An ideal gas at 1 bar, of rigid rotors with PBE0-D3(BJ)'s unscaled harmonic vibrations. The entropy of modes under about 100 cm⁻¹ is damped by Grimme's formula. Only one conformer counts, so entropies and free energies of floppy molecules are rough. All the methods share these terms, and the spin–orbit shift.", "charges_and_bond_orders": "Intrinsic charges and spin populations come from the DFT code's own form of intrinsic atomic orbitals, and bond orders are Wiberg–Mayer indices in similar orbitals.", "spin_orbit_coupling": "Its shift is that of self-consistent two-component PBE0, in a triple-zeta basis with spin–orbit core potentials on heavy atoms. A light degenerate radical has its first-order lowering instead, and a free F, Cl or Br atom has its hydride's shift plus that lowering (an atom's from the DFT code's built-in PBE atom)."}, "check_against_measurements": "This reaction counts as unchecked, as the check had too few cases like it. On 36 measured main-group bond enthalpies (nearly all to H, halogens or alkyls, and none of them to Ga or In), ωB97M-V is off by a mean of 10 kJ/mol (3.1%), and passes the marks that were set beforehand.", "check_of_the_search": "Of 139 random reactions that were searched again, with 2.5 times the effort and other random starts, 0 of 263 species and 2 of 32 saddles came out over 4 kJ/mol lower. The largest fall in a barrier was 41 kJ/mol (13%). The reaction enthalpies moved by a mean of 0.1 kJ/mol (0.04%). That leaves out 1 whose repeat hadn't ended.", "products_less_reactants": {"enthalpy_at_298_K_kJ_per_mol": {"ωB97M-V": 245.3, "PBE0-D3(BJ)": 230.3, "r²SCAN-D4": 212.7, "ωB97M(2)": 256.4, "CCSD(T)": 260.0}, "agreement": "The 5 values agree on its sign. They span 47 kJ/mol, or 19% of ωB97M-V's.", "its_parts_kJ_per_mol": {"ωB97M-V electronic energy": 258.5, "spin–orbit shift": -0.1, "PBE0-D3(BJ) zero-point energy": -16.1, "heating to 298 K": 2.9}, "PBE0-D3(BJ)_entropy_at_298_K_J_per_mol_K": 188, "ωB97M-V_Gibbs_energy_at_1_bar_kJ_per_mol": {"298 K": 189, "500 K": 151, "700 K": 115}, "D3(BJ)_dispersion's_part_of_PBE0's_value_kJ_per_mol": 11.8}, "the_broken_bond_in_PBE0-D3(BJ)": {"ligand": "NMe2", "distances_Å": {"Sn–N": 1.993}, "bond_order": 0.82, "relaxed_force_constant_N_per_m": 280, "ligand's_intrinsic_charge_e": -0.33, "ligand's_Bader_charge_e": -0.49, "electronic_energy_to_part_the_unrelaxed_fragments_kJ_per_mol": 251, "their_relaxation_afterwards_kJ_per_mol": {"the rest": -7, "the ligand": -3}}, "ceilings_on_the_rate": {"method": "A rough ceiling, as no path was searched: the equilibrium constant, times the rate at which the two products would rejoin if every collision of hard spheres 5 Å across did so, and at most kT/h. A barrier to rejoining, a change of spin or the need to line up makes the real rate lower, perhaps by powers of ten. It's the forward rate alone, in the high-pressure limit, so a small molecule at a reactor's pressure can be far slower, and a surface far faster. The rates aren't checked against measurements, and an error of 10 kJ/mol changes one 8-fold at 300 °C. The methods share their entropies, whose error can be tenfold too, and isn't in the spread.", "200 °C": {"log10_of_the_rate_per_s": {"ωB97M-V": -7.5, "PBE0-D3(BJ)": -5.8, "r²SCAN-D4": -3.9, "ωB97M(2)": -8.7, "CCSD(T)": -9.1}, "spread_across_methods_in_powers_of_ten": 5.2, "in_ωB97M-V": {"set_by": "the products' parting", "ΔH_kJ_per_mol": 244, "log10_of_the_prefactor_of_exp(−ΔH/RT)_per_s": 19.5}}, "300 °C": {"log10_of_the_rate_per_s": {"ωB97M-V": -2.8, "PBE0-D3(BJ)": -1.4, "r²SCAN-D4": 0.2, "ωB97M(2)": -3.8, "CCSD(T)": -4.1}, "spread_across_methods_in_powers_of_ten": 4.3, "in_ωB97M-V": {"set_by": "the products' parting", "ΔH_kJ_per_mol": 243, "log10_of_the_prefactor_of_exp(−ΔH/RT)_per_s": 19.3}}, "400 °C": {"log10_of_the_rate_per_s": {"ωB97M-V": 0.4, "PBE0-D3(BJ)": 1.6, "r²SCAN-D4": 3.0, "ωB97M(2)": -0.4, "CCSD(T)": -0.7}, "spread_across_methods_in_powers_of_ten": 3.7, "in_ωB97M-V": {"set_by": "the products' parting", "ΔH_kJ_per_mol": 242, "log10_of_the_prefactor_of_exp(−ΔH/RT)_per_s": 19.2}}}, "species": [{"species": "Sn(NMe2)(OH)3", "name": "(dimethylamido)trihydroxotin", "formula": "C2H9NO3Sn", "spin": "singlet", "starts_relaxed": {"by the learned potential": 32, "by DFT, until clearly higher": 2}, "in_PBE0-D3(BJ)": {"bonds_to_the_centre": [{"ligand": "NMe2", "count": 1, "distances_Å": {"Sn–N": 1.993}, "bond_order": 0.82, "relaxed_force_constant_N_per_m": 280, "ligand's_intrinsic_charge_e": -0.33}, {"ligand": "OH", "count": 3, "distances_Å": {"Sn–O": 1.957}, "bond_order": 0.73, "relaxed_force_constant_N_per_m": 330, "ligand's_intrinsic_charge_e": -0.49}], "angles_degrees": {"N–Sn–O": [105, 110, 119], "O–Sn–O": [102, 107, 114]}, "centre's_charge_e": {"intrinsic": 1.78, "Bader": 2.39}, "dipole_moment_D": 1.06, "highest_filled_level_eV": -6.6, "orbital_gap_eV": 5.23, "zero_point_energy_kJ_per_mol": 318.8, "entropy_at_298_K_J_per_mol_K": 452, "strongest_harmonic_infrared_bands_[cm⁻¹,km/mol]": [[627, 175], [641, 114], [860, 184], [2978, 177], [3906, 146]], "atoms_Å": "Sn 0.000 0.000 0.000; C -2.262 -1.684 -0.958; N -1.575 -1.203 0.220; C -1.571 -2.150 1.312; H -1.841 -2.624 -1.345; H -2.228 -0.939 -1.753; H -3.316 -1.869 -0.720; H -1.046 -1.741 2.178; H -2.601 -2.360 1.623; H -1.103 -3.109 1.049; O 0.379 0.908 1.692; H -0.367 1.393 2.046; O 1.741 -0.781 -0.438; H 2.391 -0.609 0.247; O -0.492 1.194 -1.464; H 0.269 1.473 -1.975"}}, {"species": "Sn(OH)3", "name": "trihydroxotin", "formula": "H3O3Sn", "spin": "doublet", "⟨S²⟩_in_ωB97M-V": 0.757, "starts_relaxed": {"by the learned potential": 40, "by DFT, until clearly higher": 4}, "in_PBE0-D3(BJ)": {"bonds_to_the_centre": [{"ligand": "OH", "count": 3, "distances_Å": {"Sn–O": 1.972}, "bond_order": 0.8, "relaxed_force_constant_N_per_m": 283, "ligand's_intrinsic_charge_e": -0.46}], "angles_degrees": {"O–Sn–O": [105, 106]}, "centre's_charge_e": {"intrinsic": 1.38, "Bader": 1.81}, "centre's_intrinsic_spin_population": 0.57, "dipole_moment_D": 1.9, "highest_filled_level_eV": -6.86, "orbital_gap_eV": 2.94, "zero_point_energy_kJ_per_mol": 100.0, "entropy_at_298_K_J_per_mol_K": 361, "strongest_harmonic_infrared_bands_[cm⁻¹,km/mol]": [[587, 25], [596, 221], [812, 40], [822, 139], [3885, 241]], "atoms_Å": "Sn 0.000 0.000 0.000; O 0.041 1.365 -1.423; H 0.825 1.919 -1.396; O 0.592 0.929 1.636; H 0.286 0.510 2.444; O -1.906 -0.415 0.289; H -2.398 -0.538 -0.526"}}, {"species": "NMe2", "name": "dimethylaminyl radical", "formula": "C2H6N", "smiles": "C[N]C", "spin": "doublet", "⟨S²⟩_in_ωB97M-V": 0.754}], "run_times": ["search over shapes, conformers and spins, with the learned potential OrbMol-v2, 3 runs (7 to 16 atoms): 11 to 227 s each on 4 vCPUs (AMD EPYC).", "PBE0-D3(BJ) relaxations and vibrations, in the DFT code (16 atoms): 188 s on 8 vCPUs (AMD EPYC).", "single points in four functionals, with PBE0's charges and bond orders, in the DFT code (16 atoms): 110 s on 8 vCPUs (AMD EPYC).", "PBE0-D3(BJ) relaxations and vibrations, in the DFT code, 2 runs (7 to 9 atoms): 16 to 375 s each on 4 vCPUs (AMD EPYC).", "single points in four functionals, with PBE0's charges and bond orders, in the DFT code, 2 runs (7 to 9 atoms): 31 to 45 s each on 4 vCPUs (AMD EPYC).", "PBE0 single points without and with spin–orbit coupling, in the DFT code, 3 runs (7 to 16 atoms): 15 to 38 s each on 4 vCPUs (AMD EPYC).", "CCSD(T) in a triple-zeta basis, and MP2 in a quadruple-zeta one, in the DFT code (16 atoms): 256 s on 16 vCPUs (AMD EPYC).", "CCSD(T) in a triple-zeta basis, and MP2 in a quadruple-zeta one, in the DFT code, 2 runs (7 to 9 atoms): 28 to 89 s each on 8 vCPUs (AMD EPYC).", "PBE0-D3(BJ) single points of the two unrelaxed fragments, in the DFT code (7 atoms): 8 s on 4 vCPUs (AMD EPYC)."]}